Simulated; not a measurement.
{"step": "cyclo[CH(SiI)CHCHCHCH]* → cyclo[CH(Si)CHCHCHCH]* + I*", "face": "MnP-type RhSi(011)", "about": "Part of a network of reactions for the thermal atomic layer deposition of RhSi on itself. The slab was cut from the crystal at rev-vdW-DF2's lattice (a = 5.570, b = 3.107, c = 6.393 Å), and is 7.0 Å thick, with its lowest 50% of atoms held and Si outermost. In rev-vdW-DF2 it had the lowest surface energy of 38 endings of 9 low-index faces that aren't polar, each in its smallest cell, at chemical potentials midway between those of the film's equilibria with its two neighbouring solids. In rev-vdW-DF2's tests of this slab with Cl, CO and an adatom, a finer k-mesh than the energies' moved an energy of adsorption by up to 0.02 eV (1.2%), and more held layers by 0.05 eV (3.8%), where the percentages are of those energies' mean size. The film is taken to be this form of the crystal, though it may grow in another, or be amorphous.", "method": "Plane-wave PAW DFT in our DFT code. rev-vdW-DF2 made the structures and vibrations, from starts that learned potentials proposed, and r²SCAN+rVV10, optB88-vdW and RPBE are single points on those structures. optB88-vdW is close kin to rev-vdW-DF2, so their agreement shows little, and RPBE has no dispersion, so it binds large fragments too weakly. A star marks what is adsorbed. Each fragment is alone in its cell on a clean face, where a film that grows is crowded and rough. Energies are electronic, with no zero-point energy unless they say so. The slab is Rh48Si48, with its lowest 48 atoms held, in a cell of 1.58 nm² by 25 Å, with a dipole correction. Its k-mesh is 2×2 shifted for structures and 2×2 shifted for energies, which are extrapolated from a Gaussian smearing of 0.2 eV. Each energy had a search for lower electronic states. rev-vdW-DF2's also tested for a magnet, and the other methods have spin only where it found one. Wavenumbers are with the slab held still, so by the reduced mass the stretch of a bond to one of its atoms is too low, by up to about half where that atom is much the lighter. Reactants and products are each at their lowest found, and apart, from runs that aren't among those timed here. Atoms count as bonded within 1.22 times the sum of their covalent radii plus 0.1 Å, and hollows of different stacking aren't told apart.", "search": "The learned potential PET-MAD began 18 scans and 40 guesses with the bonds half made, and refined the lowest, which it also tried at 24 other places. Another learned potential climbed from 32 copies of the lowest tops. DFT tried 2 of the lowest paths, and a lower one may exist. Moves between sites and conformers are taken to be faster than the step. One calculator jumped between all these structures, which is the likely cause of any warning on its trajectory's energy.", "known_errors": ["Against 15 barriers of small molecules on Ru, Rh, Ir and NiAl, derived from measurements (three are those of functionals that match molecular beams, one of them RPBE), the mean absolute error was 0.41 eV (46% of the mean size) in rev-vdW-DF2, 0.50 (55%) in r²SCAN+rVV10, 0.35 (39%) in optB88-vdW and 0.16 (18%) in RPBE. On average rev-vdW-DF2 put the 7 from the gas 0.56 eV (77%) too low, the 5 splittings on the surface 0.29 eV (31%) too low and the 3 recombinations 0.28 eV (22%) too high. In rev-vdW-DF2, 29 differences between them of over 0.2 eV (0.87 on average) were 58% off, and 86% had the right sign. So rev-vdW-DF2 missed our pass mark (0.2 eV and 25%, with differences under 50% off and 85% right in sign). RPBE met it. Trends between faces are barely tested. No measured case had a halogen, a precursor or a large ligand, or was on Mo or a silicide.", "A random 162 steps were searched again on PET-MAD alone, about three times as hard and from another seed. In rev-vdW-DF2 its top was over 0.1 eV lower (about 14% of a typical barrier) in 24, and that much higher in 11. Only 10 of the lower ones were converged saddles that lead to the products, and those were at most 0.5 eV lower.", "As a test of the program alone, VASP made r²SCAN+rVV10 single points on the same structures for 1099 steps of smaller fragments without spin. Its barriers differed from our DFT code's by a mean 0.004 eV (0.6% of their mean size), and by at most 0.03."], "outcome": "The top is a saddle that was converged on DFT's forces, with a negative curvature along its mode. DFT relaxations from its two sides gave the structures before and after it. Those could stop at 0.05 eV/Å, so either may be a shelf and no true minimum.", "top_above_the_reactants_eV": {"rev-vdW-DF2": 0.46, "r²SCAN+rVV10": 0.5, "optB88-vdW": 0.45, "RPBE": 0.44, "range": "0.06 eV, 13% of their mean size (0.05 eV without RPBE)"}, "reaction_energy_eV": {"rev-vdW-DF2": 0.35, "r²SCAN+rVV10": 0.44, "optB88-vdW": 0.33, "RPBE": 0.19, "range": "0.25 eV, 76% of their mean size (0.11 eV without RPBE)", "signs": "agree"}, "rates": {"about": "By transition-state theory, at kT/h over the highest in free energy of the top and the two sides, with no tunnelling, diffusion or count of equivalent paths. Where two fragments meet, a constant is per site, and is to be multiplied by both coverages. The adsorbate's atoms vibrate harmonically on a rigid slab, with imaginary modes and those under 50 cm⁻¹ raised to that, which understates the entropy of what is loosely bound.", "°C": [200, 300, 400], "forward": {"rev-vdW-DF2_zero_point_change_to_the_top_eV": -0.02, "rev-vdW-DF2_prefactor_over_the_top_at_300_°C_per_s": "2.5e+12", "log10_rate_constant_per_s": {"rev-vdW-DF2": [7.6, 8.5, 9.1], "r²SCAN+rVV10": [7.3, 8.2, 8.8], "optB88-vdW": [7.7, 8.6, 9.2], "RPBE": [7.9, 8.7, 9.2], "range": [0.6, 0.5, 0.4], "range_without_RPBE": [0.4, 0.4, 0.4]}}, "backward": {"rev-vdW-DF2_zero_point_change_to_the_top_eV": 0.0, "rev-vdW-DF2_prefactor_over_the_top_at_300_°C_per_s": "1.2e+12", "log10_rate_constant_per_s": {"rev-vdW-DF2": [11.0, 11.2, 11.3], "r²SCAN+rVV10": [11.5, 11.6, 11.7], "optB88-vdW": [10.8, 11.0, 11.2], "RPBE": [9.5, 9.9, 10.3], "range": [2.0, 1.7, 1.4], "range_without_RPBE": [0.7, 0.6, 0.5]}}}, "in_rev-vdW-DF2": {"apart": {"cyclo[CH(SiI)CHCHCHCH]*": "I to 1 Rh; Si to 2 Rh; C to 1 Si (×2); C to 1 Rh", "I*": "I to 2 Rh and 1 Si", "cyclo[CH(Si)CHCHCHCH]*": "Si to 3 Rh and 2 Si; C to 1 Si (×2)"}, "along_the_path": {"before": {"eV_against_the_top_on_the_structures_mesh": -0.46, "parting_I1–Si2_Å": 2.68, "bonded": "I to 1 Rh; Si to 2 Rh; C to 1 Si (×2); C to 1 Rh"}, "top": {"eV_against_the_top_on_the_structures_mesh": 0.0, "parting_I1–Si2_Å": 4.01, "bonded": "I to 1 Rh and 1 Si; Si to 2 Rh and 1 Si; C to 1 Si (×2); C to 1 Rh"}, "after": {"eV_against_the_top_on_the_structures_mesh": 0.0, "parting_I1–Si2_Å": 4.2, "bonded": "I to 1 Rh and 1 Si; Si to 2 Rh and 1 Si; C to 1 Si (×2); C to 1 Rh"}}, "at_the_top": {"bonds_to_the_slab_Å": {"I1–Si(s)": [2.82], "I1–Rh(s)": [2.84], "Si2–Rh(s)": [2.28, 2.37], "Si2–Si(s)": [2.86], "C5–Si(s)": [1.94], "C7–Rh(s)": [2.42], "C11–Si(s)": [1.98]}, "own_bonds_Å": {"Si2–C3": 1.94, "C3–C5": 1.56, "C5–C7": 1.51, "C7–C9": 1.38, "C3–C11": 1.56, "C9–C11": 1.51}, "bader_charge_e": -0.76, "bader_charges_e": {"I1": -0.32, "Si2": 1.23, "C3": -0.6, "C5": -0.57, "C7": -0.09, "C9": -0.1, "C11": -0.57}, "work_function_eV": {"clean": 4.84, "with_it": 4.45}, "d_band_centre_of_the_bonded_atoms_when_clean_eV": -2.07, "largest_move_of_a_slab_atom_Å": 0.29, "wavenumbers_cm-1": "5 48 97 117 134 165 219 227 301 340 368 493 601 663 714 740 750 821 864 875 929 947 967 1005 1046 1067 1134 1210 1218 1283 1437 2974 2990 3019 3087 3106", "structure_Å": "I1 0.00 0.00 2.04; Si2 -2.35 -3.13 1.19; C3 -1.08 -3.92 2.42; H4 -1.26 -3.67 3.47; C5 0.42 -3.73 2.03; H6 0.98 -3.15 2.78; C7 0.93 -5.14 1.82; H8 1.99 -5.38 1.85; C9 -0.08 -6.07 1.91; H10 0.05 -7.15 1.94; C11 -1.42 -5.41 2.12; H12 -2.09 -5.89 2.84; Rh(s) -0.05 -0.98 -0.62; Si(s) 2.02 0.20 0.09; Rh(s) -1.54 -3.54 -0.90; Rh(s) -4.11 -2.49 -0.25; Si(s) -1.84 -5.77 0.21; Si(s) 0.67 -3.11 0.21; Rh(s) 0.47 -5.53 -0.52"}}, "doubts": ["Some of these results are doubtful; see the notes after them."], "notes_on_the_results": {"doubts": ["On a rigid slab the saddle has no imaginary mode, so its lowest one is left out of the rates."]}, "run_times": ["a search for a fragment's poses with the learned potential PET-MAD (108 atoms): 843 s on 16 vCPUs (AMD EPYC).", "a search for a step's saddles with the learned potential PET-MAD (108 atoms): 1,136 s on 16 vCPUs (AMD EPYC).", "rev-vdW-DF2 search for a saddle and its ends in our DFT code, with the learned potential PET-MAD choosing the steps (108 atoms): 738 s on 16 vCPUs (AMD EPYC).", "rev-vdW-DF2 relaxation of a slab in our DFT code (96 atoms): 34 s on 16 vCPUs (AMD EPYC).", "rev-vdW-DF2 single point on a slab in our DFT code, with a search for lower electronic states, 3 runs (96 to 108 atoms): 30 to 771 s each on 16 vCPUs (AMD EPYC, Intel Xeon).", "r²SCAN+rVV10 single point on a slab in our DFT code, with a search for lower electronic states, 2 runs (96 to 108 atoms): 138 to 165 s each on 16 vCPUs (AMD EPYC).", "optB88-vdW single point on a slab in our DFT code, with a search for lower electronic states, 2 runs (96 to 108 atoms): 26 to 71 s each on 16 vCPUs (AMD EPYC, Intel Xeon).", "RPBE single point on a slab in our DFT code, with a search for lower electronic states, 2 runs (96 to 108 atoms): 19 to 111 s each on 16 vCPUs (AMD EPYC, Intel Xeon).", "searches for saddles and their ends with a learned potential, and not DFT (108 atoms): 9 s on one shared H100.", "rev-vdW-DF2 force constants of an adsorbate by finite differences in our DFT code, 2 runs (108 atoms): 758 to 1,141 s each on 16 vCPUs (AMD EPYC, Intel Xeon)."]}